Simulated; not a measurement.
{"material": "amorphous SiO₂/largely crystalline HfO₂ with an oxide layer of 75% In and 25% La", "family": "dipole layers between amorphous silica and largely crystalline hafnia", "design": {"dopant": "La", "codopant": "In", "share": 75}, "added_cations_1e14_per_cm2": {"In": 5.44, "La": 1.81}, "method": "Learned potentials made this structure. NEP89 quenched the two films, and PET-MAD relaxed them, and then, with every mass set to 25 u, melted the middle of the stack at 5000 K, held it at 3200 K for 4.5 ps, cooled it to 1400 K in 9 ps and then to 100 K, and relaxed it. r²SCAN at 500 eV (PAW, Γ point, dipole correction) then relaxed it for up to 12 steps, towards 0.12 eV/Å. Atoms tagged 0 stayed where the potentials put them, and those tagged 2 moved as one body. The undoped stacks' and crystalline oxides' values were calculated beforehand in the DFT code, with the same PAW files. A threshold shift is the vacuum step of a blank, which is the same stack with a layer of HfO₂, less this stack's.", "check_against_measurements": "This method missed its check: for six elements, differences between mean shifts were 0.32 V off, where 0.25 was allowed and predicting no change gives 0.44. That supports a large change's direction, and not its size. The other quantities are unchecked. No measured shift was compared for In.", "limits": "There is no silicon channel, gate metal or fixed charge, and the layer was put at the interface by hand. The potentials have no explicit long-range electrostatics. PET-MAD's energies favour large dipoles more than r²SCAN's do, so it probably exaggerates differences between layers. The slab's free faces can set its gap. The melt's height is fixed by an assumed volume for each oxide, which the added thickness mostly repeats.", "note": "This is one small glass. Its step scatters from glass to glass by 0.6 to 1.2 V, depending on the layer, so only the mean of many is a prediction. A state's shares are as the DFT code divides it among the atoms, and another division would give other shares.", "zero_of_the_shifts": "The blank only adds HfO₂ to HfO₂, which should shift nothing, yet its vacuum step lies 0.26 ± 0.05 V from that of the stack with no layer, for an unknown cause. So the zero of these shifts is unsure by about that much, and those from the blank were mostly more negative than the measured ones. This layer's mean shift is negative from the blank and positive from the stack with no layer, so the calculation doesn't show which way it moves a threshold.", "threshold_shift_of_all_cells_V": {"mean": -0.252, "standard_error": 0.069, "cells": 127, "mean_from_the_stack_with_no_layer": 0.016}, "r2SCAN": {"vacuum_step_hafnia_less_silica_eV": -1.263, "slab_gap_eV": 3.224, "highest_filled_state_shares": {"Si": 0.02, "O": 0.94, "Hf": 0.0, "In": 0.02, "La": 0.02}, "lowest_empty_state_shares": {"Si": 0.03, "O": 0.55, "Hf": 0.06, "In": 0.34, "La": 0.02}, "threshold_shift_V": -0.109, "largest_force_left_eV_per_angstrom": 0.072, "dopants": {"In": {"effective_coordination_number": 4.85, "oxygen_bond_angstrom": 2.109, "share_of_its_oxygens_on_Si": 0.39, "share_of_its_oxygens_on_Hf": 0.61}, "La": {"effective_coordination_number": 4.47, "oxygen_bond_angstrom": 2.356, "share_of_its_oxygens_on_Si": 0.5, "share_of_its_oxygens_on_Hf": 0.25}}, "Si_O_Si_bridges": 42, "oxygens_on_one_Si": 12, "O_O_bonds": 0}, "structure_from_the_learned_potentials": {"cell_angstrom": [10.5, 10.5, 29.0], "elements": "Si Si Si O Si O Si O O O O Si Si Si Si O O Si O Si Si O O Si O Si O O Si O O Si O Si O Si Si O Si Si Si O O O O O O O O Si O O O O Si O O O O O O O O O O O O O O O O O O Hf Hf O O O O O O O O O Hf O O O O O O O O Hf O O O Hf O Hf O O Hf O Hf Hf Hf O O O Hf O O Hf Hf O O Hf O O Hf Hf O O O Hf Hf O O Hf Hf O Hf O O O O Hf Hf O O Hf O O O O O In O O O In La In In O O O O In O In La O", "tags": "10111100011101110101110110100110100001000111000001010100100100000101011121111211211122212221211122121122112222222211222211212111121121211212122111111111111111111111", "positions_angstrom": [[2.968, 5.493, 11.06], [4.583, 10.281, 6.131], [5.655, 5.978, 11.029], [0.874, 0.385, 10.746], [9.928, 10.243, 10.687], [8.485, 3.798, 10.055], [7.96, 3.932, 8.517], [3.571, 0.845, 5.373], [2.392, 4.998, 7.635], [2.366, 1.339, 12.524], [5.828, 6.864, 9.684], [8.366, 6.429, 11.853], [2.43, 1.911, 5.89], [2.38, 0.288, 11.313], [4.777, 3.201, 10.416], [3.233, 0.675, 9.975], [4.439, 0.126, 7.734], [9.61, 8.924, 13.356], [9.932, 1.533, 7.39], [9.019, 3.51, 11.577], [5.388, 3.741, 15.825], [4.28, 6.056, 11.874], [4.771, 2.489, 8.912], [2.305, 8.754, 13.538], [5.826, 4.432, 10.536], [3.667, 1.329, 8.536], [3.156, 6.309, 9.675], [2.744, 3.464, 5.462], [8.448, 7.494, 6.688], [8.104, 2.421, 12.314], [0.686, 8.501, 13.448], [3.612, 7.319, 6.418], [9.06, 9.375, 14.762], [7.721, 10.218, 5.95], [0.664, 5.128, 5.77], [2.115, 6.365, 8.467], [6.062, 6.389, 8.157], [8.939, 5.009, 12.332], [2.249, 4.91, 6.01], [8.604, 1.15, 8.243], [9.87, 1.815, 5.786], [3.304, 3.878, 10.801], [10.206, 8.744, 10.182], [9.361, 10.093, 12.229], [9.361, 3.34, 5.448], [0.924, 1.578, 5.321], [7.606, 2.42, 8.058], [9.434, 7.773, 7.966], [8.337, 8.736, 5.648], [9.908, 7.372, 9.418], [4.711, 6.505, 7.297], [5.095, 2.234, 11.677], [7.852, 10.403, 7.562], [9.471, 3.889, 17.971], [9.651, 4.77, 6.192], [9.295, 4.494, 7.765], [0.668, 6.424, 9.161], [6.132, 10.405, 5.604], [3.072, 6.178, 5.362], [8.759, 6.656, 10.303], [4.128, 8.732, 5.832], [7.008, 7.414, 7.382], [8.808, 6.131, 5.858], [6.715, 4.896, 8.146], [2.352, 7.602, 7.428], [2.728, 9.328, 12.044], [8.712, 0.802, 5.206], [2.144, 3.78, 13.96], [2.51, 1.845, 7.517], [8.973, 0.665, 9.756], [6.779, 6.475, 12.062], [0.023, 3.087, 11.898], [8.58, 1.748, 23.72], [3.04, 7.011, 19.657], [8.336, 0.025, 19.587], [7.22, 5.079, 19.528], [4.392, 1.624, 20.16], [8.549, 3.499, 21.766], [9.621, 6.96, 18.196], [1.96, 1.744, 19.513], [0.895, 8.734, 23.794], [1.564, 10.249, 18.021], [9.418, 9.96, 17.981], [1.941, 5.259, 19.945], [4.704, 5.236, 22.25], [8.583, 8.741, 23.73], [8.547, 10.488, 21.774], [9.746, 5.228, 20.155], [5.824, 3.49, 21.954], [3.334, 1.741, 23.732], [8.552, 6.998, 21.764], [7.29, 1.898, 19.344], [0.579, 6.993, 21.964], [3.017, 3.474, 19.658], [1.665, 3.698, 17.964], [4.574, 5.14, 16.228], [3.335, 8.732, 23.72], [7.293, 6.99, 23.346], [6.78, 7.095, 18.028], [9.959, 5.245, 22.251], [4.983, 8.919, 16.139], [5.479, 3.664, 14.203], [7.288, 3.494, 23.346], [3.3, 6.97, 21.772], [8.194, 7.007, 19.59], [2.991, 10.478, 19.648], [9.96, 8.74, 22.263], [3.294, 10.493, 21.775], [3.295, 3.481, 21.766], [3.333, 5.228, 23.726], [9.96, 1.742, 22.258], [0.893, 1.742, 23.788], [0.89, 5.242, 23.784], [7.291, 10.492, 23.354], [3.972, 0.327, 15.739], [6.739, 4.107, 16.732], [0.572, 3.492, 21.968], [2.044, 10.488, 23.364], [6.144, 8.738, 23.778], [0.573, 10.489, 21.98], [8.531, 3.439, 19.699], [1.134, 1.717, 17.519], [6.138, 5.241, 23.775], [10.011, 1.607, 16.376], [8.58, 5.249, 23.717], [0.47, 5.296, 18.514], [5.592, 5.386, 18.3], [4.595, 3.602, 18.471], [4.26, 7.066, 17.968], [2.043, 6.984, 23.357], [0.418, 8.64, 18.559], [1.889, 8.703, 19.996], [4.703, 1.742, 22.256], [4.219, 0.042, 17.976], [6.141, 1.747, 23.779], [9.649, 1.699, 20.112], [4.449, 8.762, 19.986], [4.711, 8.736, 22.253], [5.648, 8.809, 18.258], [5.819, 10.491, 21.97], [7.156, 8.84, 19.77], [2.043, 3.488, 23.355], [5.825, 6.986, 21.955], [4.517, 5.509, 20.076], [10.002, 4.048, 14.844], [8.999, 7.495, 12.879], [6.874, 10.436, 17.736], [8.424, 0.107, 16.236], [9.68, 8.741, 20.162], [1.609, 6.979, 18.027], [2.826, 7.282, 14.118], [6.535, 1.916, 13.406], [0.755, 5.59, 13.74], [8.627, 3.335, 16.115], [3.711, 2.743, 13.221], [7.642, 1.709, 15.175], [2.346, 1.541, 16.027], [2.622, 9.772, 14.722], [1.586, 5.773, 11.736], [4.034, 7.13, 15.782], [4.81, 0.932, 14.049], [5.538, 1.711, 18.321], [0.474, 2.071, 13.887], [4.962, 2.232, 16.335]]}, "structure_after_r2SCAN": {"cell_angstrom": [10.5, 10.5, 29.0], "elements": "Si Si Si O Si O Si O O O O Si Si Si Si O O Si O Si Si O O Si O Si O O Si O O Si O Si O Si Si O Si Si Si O O O O O O O O Si O O O O Si O O O O O O O O O O O O O O O O O O Hf Hf O O O O O O O O O Hf O O O O O O O O Hf O O O Hf O Hf O O Hf O Hf Hf Hf O O O Hf O O Hf Hf O O Hf O O Hf Hf O O O Hf Hf O O Hf Hf O Hf O O O O Hf Hf O O Hf O O O O O In O O O In La In In O O O O In O In La O", "tags": "10111100011101110101110110100110100001000111000001010100100100000101011121111211211122212221211122121122112222222211222211212111121121211212122111111111111111111111", "positions_angstrom": [[2.972, 5.551, 11.055], [4.583, 10.281, 6.131], [5.657, 6.027, 11.021], [0.842, 0.522, 10.743], [9.943, 10.287, 10.662], [8.448, 3.84, 10.063], [7.96, 3.932, 8.517], [3.571, 0.845, 5.373], [2.392, 4.998, 7.635], [2.372, 1.444, 12.502], [5.834, 6.901, 9.673], [8.37, 6.519, 11.861], [2.43, 1.911, 5.89], [2.348, 0.389, 11.301], [4.778, 3.246, 10.387], [3.221, 0.698, 9.967], [4.439, 0.126, 7.734], [9.554, 9.03, 13.361], [9.932, 1.533, 7.39], [9.069, 3.616, 11.554], [5.339, 4.008, 15.702], [4.282, 6.114, 11.862], [4.771, 2.489, 8.912], [2.25, 8.905, 13.528], [5.815, 4.484, 10.521], [3.667, 1.329, 8.536], [3.18, 6.321, 9.65], [2.744, 3.464, 5.462], [8.448, 7.494, 6.688], [8.236, 2.527, 12.401], [0.631, 8.639, 13.512], [3.612, 7.319, 6.418], [8.951, 9.541, 14.725], [7.721, 10.218, 5.95], [0.664, 5.128, 5.77], [2.115, 6.365, 8.467], [6.062, 6.389, 8.157], [8.966, 5.105, 12.305], [2.249, 4.91, 6.01], [8.604, 1.15, 8.243], [9.87, 1.815, 5.786], [3.311, 3.926, 10.819], [10.31, 8.81, 10.138], [9.342, 10.139, 12.181], [9.361, 3.34, 5.448], [0.924, 1.578, 5.321], [7.606, 2.42, 8.058], [9.434, 7.773, 7.966], [8.337, 8.736, 5.648], [9.939, 7.425, 9.418], [4.711, 6.505, 7.297], [5.124, 2.283, 11.635], [7.852, 10.403, 7.562], [9.404, 4.164, 17.852], [9.651, 4.77, 6.192], [9.295, 4.494, 7.765], [0.672, 6.438, 9.166], [6.132, 10.405, 5.604], [3.072, 6.178, 5.362], [8.77, 6.778, 10.323], [4.128, 8.732, 5.832], [7.008, 7.414, 7.382], [8.808, 6.131, 5.858], [6.715, 4.896, 8.146], [2.352, 7.602, 7.428], [2.65, 9.426, 12.023], [8.712, 0.802, 5.206], [2.136, 3.938, 13.889], [2.51, 1.845, 7.517], [8.948, 0.678, 9.754], [6.782, 6.519, 12.052], [0.09, 3.231, 11.792], [8.448, 2.076, 23.591], [2.935, 7.327, 19.533], [8.219, 0.346, 19.472], [7.124, 5.386, 19.398], [4.271, 1.952, 20.029], [8.418, 3.826, 21.636], [9.524, 7.262, 18.062], [1.857, 2.077, 19.377], [0.763, 9.062, 23.664], [1.444, 10.576, 17.924], [9.296, 10.238, 17.875], [1.823, 5.575, 19.83], [4.572, 5.564, 22.121], [8.452, 9.068, 23.6], [8.415, 10.815, 21.644], [9.634, 5.548, 20.023], [5.692, 3.817, 21.824], [3.202, 2.068, 23.603], [8.421, 7.326, 21.635], [7.167, 2.224, 19.261], [0.448, 7.32, 21.835], [2.916, 3.801, 19.522], [1.599, 4.032, 17.812], [4.58, 5.441, 16.091], [3.204, 9.059, 23.591], [7.162, 7.317, 23.217], [6.694, 7.407, 17.916], [9.828, 5.572, 22.122], [4.989, 9.212, 16.052], [5.468, 3.885, 14.084], [7.156, 3.822, 23.217], [3.169, 7.298, 21.643], [8.104, 7.316, 19.461], [2.867, 10.796, 19.525], [9.828, 9.067, 22.134], [3.162, 10.821, 21.646], [3.163, 3.808, 21.637], [3.202, 5.555, 23.597], [9.829, 2.07, 22.129], [0.761, 2.07, 23.659], [0.759, 5.57, 23.655], [7.16, 10.819, 23.225], [3.914, 0.572, 15.662], [6.679, 4.339, 16.639], [0.44, 3.82, 21.838], [1.913, 10.815, 23.234], [6.013, 9.065, 23.648], [0.441, 10.817, 21.851], [8.428, 3.749, 19.573], [1.052, 2.04, 17.382], [6.007, 5.568, 23.646], [9.926, 1.84, 16.26], [8.449, 5.576, 23.588], [0.38, 5.605, 18.399], [5.51, 5.685, 18.182], [4.495, 3.922, 18.34], [4.172, 7.365, 17.853], [1.912, 7.311, 23.228], [0.321, 8.953, 18.441], [1.776, 9.013, 19.877], [4.571, 2.069, 22.127], [4.117, 0.333, 17.867], [6.009, 2.074, 23.65], [9.542, 2.013, 19.983], [4.331, 9.074, 19.873], [4.58, 9.063, 22.124], [5.567, 9.12, 18.174], [5.687, 10.818, 21.84], [7.052, 9.147, 19.673], [1.912, 3.816, 23.226], [5.694, 7.314, 21.826], [4.403, 5.817, 19.948], [10.008, 4.244, 14.788], [8.972, 7.58, 12.913], [6.775, 10.763, 17.679], [8.319, 0.35, 16.142], [9.574, 9.05, 20.036], [1.52, 7.291, 17.912], [2.813, 7.444, 14.048], [6.523, 2.098, 13.332], [0.78, 5.751, 13.705], [8.564, 3.574, 16.003], [3.695, 2.9, 13.145], [7.513, 1.95, 15.153], [2.238, 1.77, 15.891], [2.585, 9.922, 14.707], [1.588, 5.894, 11.692], [4.028, 7.431, 15.694], [4.799, 1.112, 13.998], [5.433, 2.034, 18.202], [0.445, 2.227, 13.805], [4.828, 2.532, 16.22]]}, "run_times": ["melt and quench of 2 cells with the learned potential PET-MAD, 64 runs (164 atoms): 2,007 to 5,425 s each on 4 vCPUs (AMD EPYC, Intel Xeon).", "r²SCAN relaxation, 127 runs (164 atoms): 134 to 1,088 s each on 16 vCPUs (AMD EPYC, Intel Xeon).", "HSE06 single point, 4 runs (164 atoms): 428 to 749 s each on 16 vCPUs (AMD EPYC)."]}